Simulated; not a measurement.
{"material": "amorphous Zr₃₇Y₃₃La₃₀ oxide", "family": "amorphous high-κ oxides", "design": {"base": "Zr", "second": "Y", "second_percent": 33, "third": "La", "third_percent": 30, "fourth": null, "fourth_percent": 0, "nitrogen": 0}, "nominal_atomic_percent": {"La": 11.17, "O": 62.76, "Y": 12.29, "Zr": 13.78}, "method": "One cell of this glass, which learned potentials quenched from the melt and DFT then relaxed. One cell's values scatter about the glass's. Springs kept the hot anions from pairing. So fast a quench leaves more disorder than a real glass has, and the composition may really crystallise or unmix. VASP then calculated the cells in r²SCAN+rVV10 at one k-point, without spin. A cell counts as relaxed if no force is over 0.15 eV/Å. A learned potential proposes how the ions follow a strain or a field, and directions in which it slides are pinned. That can leave one cell's modulus a fifth too high. The moduli are Voigt's averages, an upper bound. Neighbours are counted within 1.32 times the cation's usual distance to its three nearest anions, and their means are over the cations. The mean bond length averages each kind of bond's median. The formation energy is from the elements' crystals and molecules, whose runs had their own cutoff and k-meshes, with no correction. The electrons' responses are plain r²SCAN's. The spectrum is of independent electrons on a finer mesh, with the empty bands raised by HSE06's shift. Tauc's line is fitted where α is 30,000 to 200,000 per cm, and no gap is given where it ends well below the cells' lowest transitions. The index is at 633 nm, from ε∞ in a finite field, with that spectrum's dispersion.", "check_against_measurements": {"summary": "Against measurements on dense films and bulk glasses of oxides and oxynitrides, this method's mean error, and its root-mean-square error in a change, were: density 1% low and 5% (45 cases); Young's modulus 18% low and 21% (29 cases); index 1% high and 3% (34 cases); dielectric constant κ 3% low and 37% (76 cases); Tauc gap 13% low and 23% (31 cases, and 1 with no value). Over amorphous materials of all sorts, they were 1% high and 2% for 50 bond lengths, and 1% high and 13% for 53 coordination numbers. No formation energy or thermal conductivity was compared.", "properties": {"density": {"bar": "met", "least_change_taken_as_resolved": "12%"}, "Young's modulus": {"bar": "missed, with an error in a change of 21% (23% among films), against a bar of 11% and 64% for predicting no change", "least_change_taken_as_resolved": "26%"}, "refractive index": {"bar": "missed, with an error in a change of 4.1% among films, against a bar of 3.5% and 19% for predicting no change", "least_change_taken_as_resolved": "7%"}, "dielectric constant κ": {"bar": "missed, with an error in a change of 37% (45% among films), against a bar of 15% and 90% for predicting no change", "least_change_taken_as_resolved": "57%"}, "Tauc gap": {"bar": "missed, with an error in a change of 23%, against a bar of 9% and 39% for predicting no change", "least_change_taken_as_resolved": "26%"}, "mean bond length": {"bar": "missed, with an error in a change of 2.7% among films, against a bar of 2% and 22% for predicting no change", "least_change_taken_as_resolved": "4%"}, "mean coordination number": {"bar": "missed, with an error in a change of 13% (15% among films), against a bar of 10% and 69% for predicting no change", "least_change_taken_as_resolved": "17%"}}}, "known_limit": "In the comparison with measurements, five of nine films with much La or Zr had a calculated κ of 1.6 to 1.8 times the measured one, though two of LaLuO₃ had a third too little. So a rise in κ that comes from adding either may not be real.", "atoms_in_the_cell": {"La": 11, "O": 64, "Y": 13, "Zr": 14}, "density_g_per_cm3": 5.567, "youngs_modulus_gpa": 111.969, "mean_coordination": 6.368, "mean_bond_length_angstrom": 2.281, "formation_energy_ev_per_atom": -3.753, "bulk_modulus_gpa": 92.395, "shear_modulus_gpa": 43.131, "failures": [], "structure_from_the_learned_potential": {"cubic_cell_side_angstrom": 11.405, "positions_angstrom": {"La": [[6.453, 6.28, 5.09], [10.222, 4.571, 9.731], [9.793, 7.681, 3.693], [8.82, 1.893, 0.677], [4.001, 5.52, 2.046], [0.141, 2.005, 6.666], [8.877, 8.997, 11.099], [3.023, 1.372, 2.915], [1.567, 2.869, 10.859], [6.552, 0.192, 9.084], [6.507, 2.374, 4.174]], "O": [[2.259, 3.292, 6.428], [7.723, 7.099, 0.636], [10.029, 0.151, 1.933], [2.229, 10.562, 10.859], [8.576, 9.125, 2.198], [10.086, 10.63, 4.478], [1.31, 0.879, 5.026], [4.284, 2.128, 4.762], [4.503, 9.177, 6.484], [10.436, 6.886, 9.569], [8.665, 4.235, 0.071], [4.631, 10.077, 9.364], [4.653, 7.851, 1.608], [0.585, 2.349, 2.235], [10.192, 2.114, 4.692], [2.18, 8.627, 1.502], [8.103, 5.116, 8.8], [3.617, 1.809, 10.033], [4.03, 10.653, 1.564], [7.558, 6.735, 3.117], [0.274, 4.631, 4.672], [9.995, 8.94, 7.552], [5.302, 4.529, 9.422], [6.819, 9.957, 7.266], [1.676, 6.056, 2.301], [1.131, 7.223, 7.11], [10.786, 8.318, 1.151], [3.938, 7.08, 7.824], [6.216, 2.27, 8.191], [1.058, 1.072, 8.865], [2.313, 8.952, 4.675], [6.362, 10.192, 2.958], [9.053, 6.411, 5.546], [6.586, 6.779, 7.299], [10.569, 4.109, 7.235], [0.292, 4.652, 0.383], [10.047, 5.502, 2.702], [1.41, 11.056, 2.718], [7.474, 0.963, 2.352], [4.877, 4.305, 6.698], [9.77, 0.653, 7.626], [6.537, 1.339, 11.174], [7.865, 9.024, 4.838], [2.059, 7.516, 10.281], [10.575, 2.156, 10.467], [5.232, 4.677, 3.893], [3.715, 0.723, 7.453], [3.321, 4.416, 0.093], [6.128, 4.867, 0.898], [11.02, 10.032, 10.24], [1.919, 4.291, 8.909], [7.486, 8.087, 9.333], [1.995, 9.895, 7.754], [8.106, 3.666, 3.028], [2.638, 3.788, 3.199], [7.307, 0.192, 5.025], [6.484, 9.753, 0.389], [5.208, 8.181, 4.038], [7.483, 3.955, 5.865], [4.926, 1.964, 1.795], [4.224, 10.815, 4.25], [4.997, 7.375, 10.138], [8.682, 0.021, 10.293], [2.876, 5.969, 5.374]], "Y": [[9.491, 4.277, 4.908], [8.814, 7.109, 7.748], [8.923, 10.406, 6.412], [2.788, 10.929, 5.881], [3.796, 8.962, 11.229], [0.77, 6.851, 0.523], [3.38, 5.867, 9.571], [6.759, 6.107, 10.373], [0.457, 8.493, 8.756], [5.164, 3.103, 11.234], [0.647, 10.111, 0.953], [3.785, 2.805, 7.998], [1.03, 5.119, 6.702]], "Zr": [[5.859, 0.088, 1.328], [5.966, 9.911, 5.152], [2.864, 7.742, 6.25], [3.469, 9.201, 2.997], [5.554, 8.351, 8.267], [8.41, 10.792, 3.294], [0.629, 4.425, 2.691], [11.255, 0.805, 3.514], [2.794, 11.273, 9.095], [6.643, 4.131, 7.703], [8.107, 5.195, 1.762], [10.49, 0.399, 9.451], [6.605, 8.312, 2.106], [3.607, 4.015, 5.023]]}}, "structure_relaxed_by_dft": {"cubic_cell_side_angstrom": 11.414, "positions_angstrom": {"La": [[6.448, 6.305, 5.094], [10.224, 4.583, 9.739], [9.783, 7.722, 3.688], [8.827, 1.873, 0.646], [4.025, 5.506, 2.042], [0.121, 2.023, 6.659], [8.888, 8.994, 11.096], [3.03, 1.371, 2.939], [1.575, 2.887, 10.863], [6.551, 0.183, 9.085], [6.515, 2.382, 4.189]], "O": [[2.255, 3.298, 6.44], [7.748, 7.095, 0.631], [10.039, 0.152, 1.933], [2.232, 10.579, 10.87], [8.563, 9.155, 2.176], [10.104, 10.605, 4.461], [1.31, 0.881, 5.04], [4.288, 2.138, 4.783], [4.526, 9.166, 6.487], [10.422, 6.912, 9.589], [8.678, 4.206, 0.078], [4.64, 10.083, 9.369], [4.647, 7.837, 1.614], [0.618, 2.334, 2.221], [10.197, 2.105, 4.671], [2.177, 8.628, 1.499], [8.102, 5.127, 8.821], [3.618, 1.796, 10.029], [4.025, 10.66, 1.583], [7.541, 6.743, 3.106], [0.278, 4.605, 4.685], [10.004, 8.952, 7.562], [5.298, 4.539, 9.426], [6.838, 9.971, 7.262], [1.695, 6.043, 2.305], [1.109, 7.227, 7.123], [10.795, 8.331, 1.177], [3.929, 7.095, 7.847], [6.231, 2.285, 8.216], [1.061, 1.05, 8.835], [2.333, 8.962, 4.691], [6.366, 10.218, 2.96], [9.062, 6.425, 5.556], [6.582, 6.763, 7.322], [10.577, 4.125, 7.267], [0.296, 4.661, 0.383], [10.066, 5.511, 2.705], [1.42, 11.038, 2.744], [7.478, 0.984, 2.341], [4.87, 4.304, 6.708], [9.794, 0.641, 7.614], [6.529, 1.322, 11.172], [7.87, 9.025, 4.825], [2.052, 7.525, 10.296], [10.596, 2.147, 10.461], [5.228, 4.693, 3.91], [3.747, 0.713, 7.458], [3.331, 4.412, 0.082], [6.135, 4.87, 0.886], [11.032, 10.033, 10.255], [1.903, 4.299, 8.931], [7.482, 8.111, 9.336], [2.018, 9.881, 7.762], [8.102, 3.699, 3.047], [2.643, 3.789, 3.207], [7.332, 0.197, 5.02], [6.447, 9.752, 0.384], [5.222, 8.203, 4.028], [7.489, 3.958, 5.871], [4.915, 1.96, 1.778], [4.233, 10.826, 4.271], [4.992, 7.379, 10.15], [8.689, 0.021, 10.286], [2.886, 5.986, 5.397]], "Y": [[9.494, 4.298, 4.891], [8.818, 7.12, 7.762], [8.937, 10.415, 6.404], [2.795, 10.937, 5.898], [3.813, 8.973, 11.246], [0.773, 6.858, 0.546], [3.375, 5.875, 9.58], [6.749, 6.118, 10.386], [0.461, 8.5, 8.77], [5.175, 3.097, 11.224], [0.656, 10.115, 0.962], [3.789, 2.802, 7.993], [1.027, 5.128, 6.715]], "Zr": [[5.854, 0.091, 1.331], [5.971, 9.924, 5.156], [2.854, 7.762, 6.278], [3.462, 9.207, 3.005], [5.555, 8.356, 8.27], [8.415, 10.821, 3.284], [0.644, 4.412, 2.693], [11.269, 0.792, 3.515], [2.813, 11.287, 9.109], [6.645, 4.149, 7.707], [8.127, 5.206, 1.757], [10.509, 0.388, 9.442], [6.6, 8.33, 2.106], [3.596, 4.029, 5.03]]}}, "run_times": ["melt and quench on the learned potential PET-MAD-S 1.6 (with VASP's single points, to correct its pressure), 6 runs (102 atoms): 6,459 to 11,105 s each on 4 vCPUs (AMD EPYC).", "r²SCAN+rVV10 relaxation in VASP, 6 runs (102 atoms): 510 to 1,519 s each on 16 vCPUs (AMD EPYC, Intel Xeon).", "r²SCAN response to a field in VASP, 4 runs (102 atoms): 1,687 to 3,052 s each on 16 vCPUs (AMD EPYC, Intel Xeon).", "r²SCAN+rVV10 force constants in VASP, 4 runs (102 atoms): 654 to 1,166 s each on 16 vCPUs (AMD EPYC, Intel Xeon).", "r²SCAN+rVV10 elastic constants in VASP, 6 runs (102 atoms): 1,091 to 1,703 s each on 16 vCPUs (AMD EPYC, Intel Xeon).", "HSE06 levels in VASP, 4 runs (102 atoms): 421 to 681 s each on 16 vCPUs (AMD EPYC, Intel Xeon).", "r²SCAN optical spectrum in VASP, 4 runs (102 atoms): 972 to 1,238 s each on 16 vCPUs (AMD EPYC)."]}